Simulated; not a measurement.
{"formula": "C12H24CdN10O10", "space_group": "P-1", "property": "spin–orbit splittings at the band edges", "method": {"name": "r²SCAN with spin–orbit coupling", "program": "dft", "known_error": "In our tests on 11 semiconductors with no atom heavier than tellurium, r²SCAN's split-off energies were typically 5% under the measured ones (in Carrier and Wei, arXiv:cond-mat/0403409), while its gaps are usually too narrow, and its spin splittings have had only one test against measurement (Sakano et al., arXiv:1205.3005)."}, "notes": ["The bands, and so the gap, were made self-consistent with spin–orbit coupling, with no atom moved.", "The crystal has an inversion, which with time reversal keeps every level twofold, so no band's spins are split.", "Coordinates of k are in the reciprocal axes of the conventional cell.", "The remaining notes are on the crystal's structure and ground state.", "In a crystal of molecules, the gap in r²SCAN+rVV10 was typically 35 to 45% narrower than by G₀W₀ in our tests."], "values": {"r²SCAN_gap_without_the_coupling_eV": 3.67, "r²SCAN_gap_with_the_coupling_eV": 3.67, "valence_top_at": "Γ", "conduction_bottom_at": "zone-boundary point k = (0, 0, 0.5)", "valence_spin_splitting_meV": 0, "valence_spin_splitting_coefficient_α_eV_Å": 0, "conduction_spin_splitting_meV": 0, "conduction_spin_splitting_coefficient_α_eV_Å": 0}, "structure": {"cell": {"a": 7.64, "b": 7.522, "c": 9.725, "alpha": 77.33, "beta": 82.2, "gamma": 66.24}, "sites": [["Cd", "1a", 0, 0, 0], ["C", "2i", 0.1181, 0.5218, 0.7581], ["C", "2i", 0.2135, 0.524, 0.5084], ["C", "2i", 0.2864, 0.0026, 0.3708], ["C", "2i", 0.354, 0.4282, 0.4081], ["C", "2i", 0.416, 0.2611, 0.6906], ["C", "2i", 0.4881, 0.7416, 0.5502], ["O", "2i", 0.068, 0.6749, 0.4825], ["O", "2i", 0.0788, 0.092, 0.7652], ["O", "2i", 0.2216, 0.6896, 0.0101], ["O", "2i", 0.2316, 0.0992, 0.0465], ["O", "2i", 0.446, 0.1905, 0.8165], ["N", "2i", 0.2559, 0.4306, 0.6483], ["N", "2i", 0.3681, 0.4713, 0.2652], ["N", "2i", 0.3815, 0.7999, 0.6648], ["N", "2i", 0.4571, 0.8266, 0.4118], ["N", "2i", 0.4742, 0.6662, 0.7755], ["H", "2i", 0.006, 0.1889, 0.6874], ["H", "2i", -0.0082, 0.4867, 0.7648], ["H", "2i", 0.0764, 0.6809, 0.7302], ["H", "2i", 0.185, -0.0108, 0.7209], ["H", "2i", 0.1851, 0.4685, 0.8584], ["H", "2i", 0.1852, 0.9641, 0.3269], ["H", "2i", 0.2195, 0.0657, 0.464], ["H", "2i", 0.2719, 0.6224, 0.1041], ["H", "2i", 0.2905, 0.1466, 0.9583], ["H", "2i", 0.3302, 0.6718, 0.9396], ["H", "2i", 0.3383, 0.9941, 0.0973], ["H", "2i", 0.3262, 0.1091, 0.2922]], "relaxed_in": "r²SCAN+rVV10", "starting_structure": "a measured one from the Crystallography Open Database"}, "ground_state": {"method": "r²SCAN+rVV10", "program": "dft", "energy_above_hull_meV_per_atom": 164, "magnetic_order": "none"}, "notes_on_the_results": {"notes": ["Without the coupling, neither edge is a threefold level that lies clear of the other bands, so no split-off energy is given.", "The remaining notes are on the crystal's structure and ground state.", "Its volume ends 5% smaller than in the measured structure from which it began. The calculation leaves out thermal and zero-point expansion."]}, "run_times": {"this_property": ["r²SCAN single point, 2 runs (57 atoms): 9 s (3×3×3 k-mesh) and 28 s (80 k-points) on 16 vCPUs (AMD EPYC).", "r²SCAN single point with band energies, 2 runs (57 atoms, 3×3×3 k-mesh): 11 s (bands at 14 k-points) and 24 s (bands at 106 k-points) on 16 vCPUs (AMD EPYC).", "r²SCAN+SOC single point with band energies (57 atoms, 3×3×3 k-mesh, with a search for the band edges over many further k-points): 24 s on 16 vCPUs (AMD EPYC).", "Together these used 26 vCPU-minutes."]}}